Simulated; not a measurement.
{"formula": "CrZn5", "space_group": "Cmmm", "property": "electric field gradients and quadrupole couplings", "method": {"name": "r²SCAN", "program": "dft", "known_error": "In our tests on 74 crystals, none a known magnet or with a U, 83 quadrupole couplings lay typically 10% from the measured ones, but small ones can be far off, and in four salts with nearly degenerate d orbitals Fe's Mössbauer splittings were mostly 1.6 to 3 times too large."}, "notes": ["The gradients are for atoms at rest. Vzz is the tensor's principal value of largest size. A coupling is the size of eQVzz/h, for the isotope's tabulated quadrupole moment Q (Stone, IAEA, INDC(NDS)-0833, 2021). A site's number counts its element's sites in the structure's order.", "The gradients are those of the magnetic state, whose order, uneven filling of the orbitals or slight distortion can give a site a gradient or an asymmetry that the structure's symmetry forbids. Where it makes a site's atoms differ, the largest is given. An NQR line leaves out the hyperfine field of that order, which would split it.", "The remaining notes are on the crystal's structure and ground state.", "r²SCAN puts the magnetic metals Cr, Fe and Co too low in energy beside many of their compounds, so one that has been made can seem unstable, most of all where that element is among its competing phases.", "A non-collinear magnetic order, of which none was calculated, may be lower.", "r²SCAN can give a metal moments that are too large, or that the real one lacks, and can choose the wrong order."], "caution": "Some of these results are doubtful; see the notes after them.", "structure": {"cell": {"a": 3.792, "b": 11.47, "c": 3.911}, "sites": [["Cr", "2a", 0, 0, 0], ["Zn", "2c", 0.5, 0, 0.5], ["Zn", "4i", 0, 0.3291, 0], ["Zn", "4j", 0, 0.1638, 0.5]], "relaxed_in": "r²SCAN", "starting_structure": "a calculated one from the Alexandria database"}, "values": {"sites": {"Cr": {"Vzz_1e21_V_per_m2": -1.28, "asymmetry": 0.63, "isotope": "53Cr", "quadrupole_coupling_size_MHz": 4.63, "highest_NQR_line_MHz": 2.46}, "Zn1": {"Vzz_1e21_V_per_m2": 2.91, "asymmetry": 0.7, "Vzz_axis": "along b", "isotope": "67Zn", "quadrupole_coupling_size_MHz": 8.57, "highest_NQR_line_MHz": 2.38}, "Zn2": {"Vzz_1e21_V_per_m2": -1.07, "asymmetry": 0.84, "Vzz_axis": "along its bonds to Cr and Zn", "isotope": "67Zn", "quadrupole_coupling_size_MHz": 3.15, "highest_NQR_line_MHz": 0.855}, "Zn3": {"Vzz_1e21_V_per_m2": 1.86, "asymmetry": 0.05, "Vzz_axis": "at 53° to its shortest bond (to Zn)", "isotope": "67Zn", "quadrupole_coupling_size_MHz": 5.49, "highest_NQR_line_MHz": 1.65}}}, "ground_state": {"method": "r²SCAN", "program": "dft", "energy_above_hull_meV_per_atom": 53, "magnetic_order": "antiferromagnetic"}, "notes_on_the_results": {"notes": ["At Cr, a coarser mesh of k-points may change the gradient by up to a quarter, or by 0.04 × 10²¹ V/m² where it is small.", "Where the asymmetry is near 1, Vzz's sign and axis say little.", "The remaining notes are on the crystal's structure and ground state.", "In its magnetic order, a distortion strains the crystal by up to 0.9% and shifts atoms by up to 0.01 Å, which is averaged out in the structure that is given."]}, "run_times": {"this_property": ["r²SCAN single point with electric field gradients, 2 runs (12 atoms, spin-polarised): 26 s (528 k-points) and 49 s (1,056 k-points) on 16 vCPUs (AMD EPYC)."]}}